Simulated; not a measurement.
{"formula": "C10H12CuN8S2", "space_group": "P2_1/c", "property": "orbital make-up of the electronic states", "method": {"name": "r²SCAN+rVV10, with Löwdin's projections of the states", "program": "our DFT code", "known_error": "In our tests on 61 crystals, our DFT code and VASP agreed within 0.05 eV on a centre and 1 point on a share nine times in ten, but another choice of orbitals often changes a share by 10 to 60% of itself, and typically moves a centre by 0.1 eV, or by 0.3 for an early metal's d and 0.7 for a metal's p."}, "notes": ["Our DFT code projects the states on free atoms' orbitals, made orthogonal by Löwdin's method, and our own script averages over energy, so counts and shares are approximate.", "A shell's centre is the mean energy of the middle 80% of its filled states, over all its element's atoms, and its marks are the means around their 10% and 90% points. Its count includes its share of the bonds, so a formally empty shell has one too.", "Energies are from the valence-band top, and states are counted down to −12 eV. A shell may have gaps between its marks, so its centre is a mean and needn't be a level. Weight in a distant band can pull a mark far out, and the centre too.", "The shares of the highest filled and the lowest empty state are means over any states that are degenerate with them. Those within 0.3 eV can differ, since a flatter band nearby can outweigh that state.", "The rest of the states lies in shells that aren't named, such as most elements' outer s, or in no orbital, as between the atoms. Most metals' empty p shells aren't projected on, so their neighbours' counts and shares take in part of that weight.", "The remaining notes are on the crystal's structure and ground state.", "Without a U, the gap in r²SCAN+rVV10 of a compound with moments on an open d shell can be several times too narrow.", "r²SCAN+rVV10 can choose the wrong magnetic order, or give one to a crystal that really has none."], "caution": "Some of these results are doubtful; see the notes after them.", "values": {"filled_shells": {"Cu 3d": {"electrons_per_atom": 9.3, "centre_eV": -2.55, "lower_mark_eV": -5.2, "upper_mark_eV": -1.1}, "C 2p": {"electrons_per_atom": 2.6, "centre_eV": -5.51, "lower_mark_eV": -9.9, "upper_mark_eV": -2.4}, "N 2p": {"electrons_per_atom": 3.5, "centre_eV": -4.95, "lower_mark_eV": -10.3, "upper_mark_eV": -1.4}, "H 1s": {"electrons_per_atom": 0.7, "centre_eV": -6.27, "lower_mark_eV": -10.5, "upper_mark_eV": -3.3}, "S 3p": {"electrons_per_atom": 4.3, "centre_eV": -1.94, "lower_mark_eV": -5.7, "upper_mark_eV": -0.2}}, "shares_within_0.3_eV_of_the_valence_band_top_percent": {"S 3p": 55, "N 2p": 27, "Cu 3d": 14, "C 2p": 1, "the rest": 3}, "shares_within_0.3_eV_of_the_conduction_band_bottom_percent": {"Cu 3d": 57, "N 2p": 19, "S 3p": 6, "C 2p": 4, "the rest": 14}, "shares_of_the_highest_filled_state_percent": {"S 3p": 53, "N 2p": 23, "Cu 3d": 21, "C 2p": 1, "the rest": 2}, "shares_of_the_lowest_empty_state_percent": {"Cu 3d": 57, "N 2p": 19, "S 3p": 6, "C 2p": 4, "the rest": 14}, "other_spins_edge_below_the_valence_band_top_eV": 0.04, "other_spins_edge_above_the_conduction_band_bottom_eV": 2.29, "top_and_bottom_have_opposite_spins": false}, "structure": {"cell": {"a": 9.617, "b": 8.47, "c": 9.047, "beta": 108.9}, "sites": [["Cu", "2a", 0, 0, 0], ["C", "4e", 0.0614, 0.1253, 0.7157], ["C", "4e", 0.2327, 0.7462, 0.5978], ["C", "4e", 0.3057, 0.557, 0.4876], ["C", "4e", 0.4485, 0.0339, 0.424], ["C", "4e", 0.4698, 0.6003, 0.18], ["N", "4e", -0.0054, 0.0737, 0.7934], ["N", "4e", 0.1884, 0.6096, 0.525], ["N", "4e", 0.3708, 0.7278, 0.1033], ["N", "4e", 0.4197, 0.6526, 0.5339], ["H", "4e", 0.1681, 0.6756, 0.1437], ["H", "4e", 0.3082, 0.0526, 0.9278], ["H", "4e", 0.3739, 0.5574, 0.857], ["H", "4e", 0.3784, 0.1255, 0.4476], ["H", "4e", 0.4017, 0.5107, 0.2096], ["H", "4e", 0.4537, 0.1478, 0.2121], ["S", "4e", 0.1518, 0.1928, 0.6066]], "relaxed_in": "r²SCAN+rVV10", "starting_structure": "a measured one from the Crystallography Open Database"}, "ground_state": {"method": "r²SCAN+rVV10", "program": "our DFT code", "energy_above_hull_meV_per_atom": 225, "magnetic_order": "ferromagnetic", "kind_of_order_is_decided_in_this_method": false}, "notes_on_the_results": {"notes": ["What a shell has below the lowest energy that is counted, as in the 2s bands of N, O and F, is left out, so its count can be short. That limit may run through a band here, so the marks and centres of N 2p and H 1s may depend on it.", "The remaining notes are on the crystal's structure and ground state.", "Its volume ends 6% smaller than in the measured structure from which it began. The calculation leaves out thermal and zero-point expansion.", "The magnetic order is undecided, since the lowest states are too close to rank with confidence."]}, "run_times": {"this_property": ["Our DFT code, r²SCAN+rVV10 single point with density of states (66 atoms, 3×3×3 k-mesh, 294-point k-mesh for the density of states, spin-polarised): 4.3 min on 16 vCPUs (AMD EPYC)."]}}